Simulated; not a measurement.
{"formula": "ScRuAs", "space_group": "Ima2", "property": "Mössbauer parameters", "of": {"nucleus": "99Ru"}, "method": {"name": "r²SCAN", "program": "dft", "known_error": "In our tests its isomer shifts missed 11 measured ones by 0.06 mm/s on average, of a range of 1.9."}, "notes": ["The parameters are for atoms at rest. Velocities are for the γ ray of 89.4 keV. The coupling is eQVzz, for the excited level's tabulated quadrupole moment Q of +231 mb (Stone, IAEA, INDC(NDS)-0833, 2021). A site's number counts its element's sites in the structure's order.", "The isomer shift is against Ru metal, from the density at the nucleus by a straight line that is fitted to the measured shifts of 11 sites. Four of those are complex ions, which we calculated in salts of our own choice. We haven't compared this nucleus's calculated couplings with measured ones."], "values": {"sites": {"Ru1": {"isomer_shift_mm_per_s": -0.53, "quadrupole_coupling_mm_per_s": -0.12, "Vzz_1e21_V_per_m2": -1.61, "asymmetry": 0.19, "Vzz_axis": "at 87° to its shortest bond (to As)"}, "Ru2": {"isomer_shift_mm_per_s": -0.53, "quadrupole_coupling_mm_per_s": 0.14, "Vzz_1e21_V_per_m2": 1.83, "asymmetry": 0.5, "Vzz_axis": "at 34° to its shortest bond (to As)"}}, "mean_isomer_shift_mm_per_s": -0.53}, "structure": {"cell": {"a": 7.489, "b": 11.56, "c": 6.7}, "sites": [["Sc", "4b", 0.25, 0.0014, 0], ["Sc", "4b", 0.25, 0.214, 0.372], ["Sc", "4b", 0.25, 0.697, 0.8906], ["Ru", "4a", 0, 0, 0.3459], ["Ru", "8c", 0.0207, 0.6222, 0.2113], ["As", "4b", 0.25, 0.0182, 0.5921], ["As", "8c", 0.0015, 0.6668, 0.5887]], "relaxed_in": "r²SCAN", "starting_structure": "a guess, made by putting other elements into another crystal's structure, and relaxing or resizing it with learned potentials"}, "ground_state": {"method": "r²SCAN", "program": "dft", "energy_above_hull_meV_per_atom": 0, "magnetic_order": "none"}, "notes_on_the_results": {"notes": ["At Ru1, a coarser mesh of k-points changes the quadrupole coupling by 0.01 mm/s.", "By Löwdin's projections, Ru1's d orbitals hold 7.54 electrons, and dxy + dx²−y² − (dxz + dyz)/2 − dz² is +0.01, with z along the axis of Vzz; Ru2's d orbitals hold 7.53 electrons, and dxy + dx²−y² − (dxz + dyz)/2 − dz² is +0.14, with z along the axis of Vzz. These counts move charge from anions to cations, so they compare only between sites with like neighbours, and to about 0.03 electron. A positive imbalance makes Vzz more positive, but uneven p orbitals, which aren't counted, often outweigh it."]}, "run_times": {"this_property": ["r²SCAN single point with electric field gradients, 2 runs (18 atoms): 52 s (300 k-points) and 99 s (720 k-points) on 16 vCPUs (Intel Xeon).", "r²SCAN single point (18 atoms, 300 k-points): 58 s on 16 vCPUs (Intel Xeon).", "Together these used 56 vCPU-minutes."]}}